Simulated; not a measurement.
{"formula": "Mo4GaSiC2", "space_group": "P-6m2", "property": "Bader charges", "method": {"name": "r²SCAN, with Bader's analysis of the density", "program": "our DFT code", "known_error": "In our tests on over 100 crystals, our DFT code's and VASP's mean charges of an element differed by 0.01 e in the median, and by about 0.3 e at most, in perchlorates, where our DFT code's match a calculation with all the electrons."}, "notes": ["A Bader charge is not an oxidation state: in a salt it's usually smaller, and in an alloy it also counts how the atoms share the space.", "Our own script averages the atoms' charges, and gives any maximum of the density on a bond between two like atoms of a non-metal or metalloid to those atoms.", "Electrons between the atoms, as in an electride, count as an atom's unless the density has a maximum there."], "structure": {"cell": {"a": 3.093, "c": 12.607}, "sites": [["Mo", "2g", 0, 0, 0.351], ["Mo", "2h", "1/3", "2/3", 0.169], ["Ga", "1a", 0, 0, 0], ["Si", "1d", "1/3", "2/3", 0.5], ["C", "2i", "2/3", "1/3", 0.2564]], "relaxed_in": "r²SCAN", "starting_structure": "a calculated one from the Open Quantum Materials Database"}, "values": {"mean_charges_e": {"Mo": 0.9, "Ga": -0.26, "Si": -0.38, "C": -1.47}, "mean_basin_volumes_Å3": {"Mo": 13.4, "Ga": 16.9, "Si": 15.3, "C": 9.3}}, "ground_state": {"method": "r²SCAN", "program": "our DFT code", "energy_above_hull_meV_per_atom": 120, "magnetic_order": "none"}, "run_times": {"this_property": ["Our DFT code, r²SCAN single point with Bader charges (8 atoms, 1,024 k-points): 58 s on 4 vCPUs (Intel Xeon)."]}}